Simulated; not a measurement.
{"formula": "KNaCoO3", "space_group": "C2/c", "property": "band gap", "method": {"name": "HSE06, without phonons or spin–orbit coupling", "program": "dft", "known_error": "In our tests on 44 magnetic insulators of 3d metals, HSE06 missed the measured gap, mostly an edge of absorption, by 0.7 eV on average, and was usually too wide."}, "notes": ["HSE06's band edges were sought on its k-mesh, at points where the ground state's bands lie at or near their edges, and where its own levels pointed to a narrower gap. So a place that symmetry doesn't fix is usually taken from those bands, and is only rough.", "Coordinates of k are in the reciprocal axes of the conventional cell.", "The remaining notes are on the crystal's structure and ground state.", "r²SCAN+U can choose the wrong magnetic order, or give one to a crystal that really has none."], "structure": {"cell": {"a": 5.596, "b": 10.947, "c": 5.274, "beta": 98.64}, "sites": [["K", "4e", 0, 0.2444, 0.25], ["Na", "4e", 0, 0.9224, 0.25], ["Co", "4e", 0, 0.5558, 0.25], ["O", "4e", 0, 0.7138, 0.25], ["O", "8f", 0.2076, 0.4629, 0.5036]], "relaxed_in": "r²SCAN+U (U = 2.3 eV on Co)", "starting_structure": "a calculated one from the Alexandria database"}, "values": {"band_gap_eV": 2.3, "gap_type": "indirect", "valence_top_at": "zone-boundary point k = (0, 0, 0.5)", "conduction_bottom_at": "near k = (0.49, 0, −0.49)", "least_direct_gap_eV": 2.35, "least_direct_gap_at": "zone-boundary point k = (0.5, 0.5, −0.5)", "sizes_of_the_largest_moments_within_atomic_spheres_μB": {"Co": 2.17, "O": 0.36}}, "ground_state": {"method": "r²SCAN+U", "program": "dft", "energy_above_hull_meV_per_atom": 31, "band_gap_eV": 1.07, "magnetic_order": "antiferromagnetic"}, "run_times": {"this_property": ["HSE06 single point with band energies (12 atoms, 45 k-points, bands at 8 k-points, spin-polarised): 25 s on 16 vCPUs (AMD EPYC)."]}}